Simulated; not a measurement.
{"material": "AuGa on AlGaN₂(10-10)", "family": "contacts to nitride semiconductors", "design": {"semiconductor": "AlGaN2", "face": "(10-10)", "contact": "AuGa"}, "name": "AuGa on AlGaN₂(10-10)", "semiconductor": "AlGaN2", "semiconductor_face": "(10-10)", "contact": "AuGa", "contact_structure": "relaxed from COD 9008926", "contact_space_group": "Pnma", "spin": "none, so any magnetic order is left out", "terminating_element": null, "segregated_element": null, "method": "Periodic cells of alternating semiconductor and contact, each with two interfaces and its own orientation of the contact, which takes the strain. The learned potential PET-MAD chose each cell's endings and arrangement. Our DFT code then relaxed all but the semiconductor's middle in r²SCAN (PAW, 480 eV). A barrier joins r²SCAN's Fermi level to the bulk's HSE06 band edges through the electrostatic potential in that middle, with spin–orbit coupling in the valence edge. It is the named face's, and the interface energy is the mean of that face's and the opposite one's. The interface energy is against the bulk semiconductor and the strained contact, whose strain energy is the learned potential's, at the chemical potentials given, which are in the middle of any range that is left free, and against the pure element for any added atoms. That with no reservoir has each cell at the potentials that favour it least, of those that the two crystals allow with the difference between the two mixed elements held as given. A relaxation has settled once its forces are under 0.12 eV/Å and the next step promises under 0.03 eV, or once they are under 0.35 eV/Å and two steps have gained under 0.03 eV.", "check_against_measurements": {"summary": "This method failed its comparison with measurements on such contacts. Against published electron barriers of 13 contacts on GaN and AlN, it was 1.16 eV off (root mean square), though studies of n-type and p-type layers differ by more than that among themselves. Within one study, the difference between two contacts was 1.00 eV off, which is worse than the 0.42 eV of predicting none. AlGaN₂, BN, most compounds and interface energies are unchecked. That comparison came before the search was made to favour stoichiometric faces, and a rerun of most of its cases was still worse than predicting none. The calculated gaps of GaN and AlN are 3.15 and 5.61 eV, against a measured 3.43 (Liu et al., MRS Proceedings) and 6.02 (Physical Review B 82, 075208, 2010). So these values are this method's, and aren't known to be a real contact's.", "properties": {}}, "notes": ["this face is nonpolar, but the ordered crystal's two sides differ, so the barrier is one side's, and is rough, as the potential's slope in the semiconductor's middle is followed in a straight line to the face", "every interface is clean and at 0 K; the search lets the outer 3 to 4 Å of each crystal mix, which for a reactive metal can take up most or all of the contact, as that may be only 11 Å thick", "the search is short and can miss the lowest arrangement, and the barriers have no image lowering or band bending", "the k-mesh is shifted to leave out the zone's centre, so states at a band's very edge aren't sampled; a negative barrier means that the Fermi level lies in the band, and its size is rough", "VASP supplied the band edges' small steps from the k-mesh to the true extrema, and the spin–orbit shift", "the two mixed elements' chemical potentials differ as the energies of formation of AlN and GaN do, or as nearly as the contact allows", "in choosing the cells, any more or less N than a stoichiometric face has was priced at whichever end of the semiconductor's range of chemical potentials favours it least", "AlGaN₂ is an ordered crystal, which stands for the alloy with equal parts"], "electron_barrier_eV": 1.72, "hole_barrier_eV": 2.47, "hse06_band_gap_eV": 4.18, "interface_energy_J_per_m2": 1.26, "interface_energy_with_no_reservoir_J_per_m2": 1.35, "values_are": "means over the cells", "cells_without_a_result": 0, "barrier_standard_error_eV": 0.14, "barrier_standard_error_is": "from the 0.27 eV by which such a contact's cells usually scatter", "chemical_potentials_against_the_elements_eV": {"Al": -2.18, "Ga": -0.22, "N": -1.07, "Au": -0.22}, "cells": [{"contact_face": "(100)", "contact_strains_percent": [-0.9, -5.7], "area_angstrom2": 64.1, "formula": "Al32Au30Ga70N68", "electron_barrier_eV": 1.5, "hole_barrier_eV": 2.68, "interface_energy_J_per_m2": 1.15, "rough_electron_barrier_at_the_opposite_face_eV": 1.52, "k_mesh": [4, 4, 1], "largest_force_eV_per_angstrom": 0.085, "relaxation_settled": true, "thickest_mixed_layer_angstrom": 0.0, "contact_atoms": 64, "contact_atoms_over_3.6_angstrom_from_the_semiconductors": 49, "structure_from_the_learned_potential": {"lattice_angstrom": [[6.291, 0.0, 0.0], [0.0, 10.195, 0.0], [0.506, -1.56, 41.173]], "species": ["Ga", "Ga", "Ga", "Au", "Au", "Au", "Au", "Ga", "Au", "Au", "Ga", "Ga", "Ga", "Ga", "Ga", "Ga", "Ga", "Ga", "N", "N", "N", "N", "N", "N", "Al", "Al", "N", "N", "Al", "Al", "N", "N", "Ga", "Ga", "Ga", "N", "N", "Ga", "Al", "N", "Al", "N", "Al", "N", "Al", "N", "Ga", "N", "Ga", "N", "Ga", "N", "Ga", "N", "Al", "N", "Al", "N", "Al", "N", "Al", "N", "Ga", "N", "Ga", "N", "Ga", "N", "Ga", "N", "Al", "N", "Al", "N", "Al", "N", "Al", "N", "Ga", "N", "Ga", "N", "Ga", "N", "Ga", "N", "Al", "N", "Al", "N", "Al", "N", "Al", "N", "Ga", "N", "Ga", "N", "Ga", "N", "Ga", "N", "Al", "N", "Al", "N", "Al", "N", "Al", "N", "Ga", "N", "Ga", "N", "Ga", "N", "Ga", "N", "Al", "Al", "Al", "Al", "N", "N", "N", "N", "Ga", "N", "N", "N", "N", "Ga", "Ga", "Ga", "N", "Al", "Al", "Al", "Al", "N", "N", "N", "N", "N", "Ga", "N", "N", "Ga", "Ga", "Ga", "Ga", "Ga", "Ga", "Ga", "Au", "Ga", "Au", "Au", "Au", "Au", "Au", "Ga", "Ga", "Ga", "Ga", "Ga", "Ga", "Au", "Au", "Au", "Au", "Au", "Au", "Ga", "Ga", "Ga", "Ga", "Ga", "Ga", "Au", "Au", "Au", "Au", "Au", "Au", "Ga", "Ga", "Ga", "Ga", "Ga", "Ga", "Au", "Au", "Au", "Au", "Au", "Au", "Ga", "Ga", "Ga"], "cartesian_positions_angstrom": [[0.738, 1.46, -14.386], [1.431, 8.044, -14.256], [0.695, 4.524, -14.495], [3.186, 5.138, -13.823], [5.702, 9.584, -13.763], [5.691, 6.572, -13.735], [3.26, 0.949, -13.777], [3.138, 3.047, -12.44], [6.268, 3.036, -12.453], [3.279, 8.033, -12.444], [6.251, 5.362, -11.497], [3.137, 5.596, -11.384], [3.152, 10.311, -11.399], [6.277, 10.035, -11.356], [1.572, 2.508, -10.485], [1.381, 7.769, -10.512], [4.904, 7.747, -10.464], [4.752, 2.507, -10.469], [1.51, 5.778, -10.395], [4.745, 5.763, -10.344], [1.554, 0.553, -10.384], [4.727, 0.561, -10.349], [1.559, 3.219, -8.69], [4.719, 3.213, -8.676], [1.557, 5.119, -8.62], [4.72, 5.108, -8.594], [1.59, 8.311, -8.642], [4.724, 8.319, -8.619], [1.576, 10.191, -8.576], [4.716, 10.197, -8.559], [3.135, 5.666, -7.722], [-0.001, 5.676, -7.705], [-0.001, 2.545, -7.726], [3.138, 2.552, -7.737], [3.149, 7.628, -7.732], [3.14, 0.596, -7.701], [0.005, 0.588, -7.699], [0.011, 7.638, -7.709], [3.144, 0.006, -5.884], [3.146, 8.305, -5.919], [3.143, 5.107, -5.892], [3.144, 3.213, -5.926], [0.002, 0.009, -5.881], [0.002, 8.31, -5.909], [0.002, 5.107, -5.886], [-0.0, 3.213, -5.921], [1.573, 7.647, -4.994], [1.573, 5.681, -4.994], [1.573, 2.55, -4.994], [1.573, 0.584, -4.994], [4.718, 7.647, -4.994], [4.718, 5.681, -4.994], [4.718, 2.55, -4.994], [4.718, 0.584, -4.994], [4.718, 0.012, -3.178], [4.718, 8.314, -3.178], [4.718, 5.109, -3.178], [4.718, 3.217, -3.178], [1.573, 0.012, -3.178], [1.573, 8.314, -3.178], [1.573, 5.109, -3.178], [1.573, 3.217, -3.178], [3.145, 7.647, -2.27], [3.145, 5.681, -2.27], [3.145, 2.55, -2.27], [3.145, 0.584, -2.27], [0.0, 7.647, -2.27], [0.0, 5.681, -2.27], [0.0, 2.55, -2.27], [0.0, 0.584, -2.27], [0.0, 0.012, -0.454], [0.0, 8.314, -0.454], [0.0, 5.109, -0.454], [0.0, 3.217, -0.454], [3.145, 0.012, -0.454], [3.145, 8.314, -0.454], [3.145, 5.109, -0.454], [3.145, 3.217, -0.454], [4.718, 7.647, 0.454], [4.718, 5.681, 0.454], [4.718, 2.55, 0.454], [4.718, 0.584, 0.454], [1.573, 7.647, 0.454], [1.573, 5.681, 0.454], [1.573, 2.55, 0.454], [1.573, 0.584, 0.454], [1.573, 0.012, 2.27], [1.573, 8.314, 2.27], [1.573, 5.109, 2.27], [1.573, 3.217, 2.27], [4.718, 0.012, 2.27], [4.718, 8.314, 2.27], [4.718, 5.109, 2.27], [4.718, 3.217, 2.27], [0.0, 7.647, 3.178], [0.0, 5.681, 3.178], [0.0, 2.55, 3.178], [0.0, 0.584, 3.178], [3.145, 7.647, 3.178], [3.145, 5.681, 3.178], [3.145, 2.55, 3.178], [3.145, 0.584, 3.178], [3.145, 0.012, 4.994], [3.145, 8.314, 4.994], [3.145, 5.109, 4.994], [3.145, 3.217, 4.994], [0.0, 0.012, 4.994], [0.0, 8.314, 4.994], [0.0, 5.109, 4.994], [0.0, 3.217, 4.994], [1.578, 7.649, 5.89], [1.572, 5.686, 5.904], [1.572, 2.553, 5.899], [1.575, 0.589, 5.903], [4.714, 7.648, 5.887], [4.718, 5.685, 5.907], [4.717, 2.553, 5.897], [4.717, 0.589, 5.906], [1.575, 5.104, 7.702], [1.581, 10.21, 7.702], [4.717, 5.104, 7.708], [4.72, 10.212, 7.706], [4.71, 8.317, 7.716], [4.707, 3.214, 7.733], [1.587, 8.314, 7.726], [1.566, 3.214, 7.737], [6.288, 7.63, 8.564], [0.01, 0.604, 8.604], [3.144, 5.686, 8.619], [0.005, 5.669, 8.624], [3.147, 0.577, 8.637], [3.138, 2.546, 8.634], [6.278, 2.562, 8.637], [3.156, 7.646, 8.628], [6.27, 8.339, 10.354], [0.019, 10.223, 10.378], [3.13, 5.099, 10.403], [0.015, 5.089, 10.429], [3.16, 10.206, 10.435], [3.112, 3.209, 10.47], [6.255, 3.204, 10.502], [3.17, 8.316, 10.526], [4.718, 5.692, 11.259], [4.746, 0.609, 11.27], [1.512, 7.7, 11.268], [1.586, 5.747, 11.291], [1.585, 0.559, 11.342], [1.551, 2.544, 11.409], [4.781, 7.648, 11.406], [4.665, 2.572, 11.463], [4.599, 5.08, 13.07], [4.925, 10.159, 13.062], [1.558, 10.116, 13.217], [1.712, 5.949, 13.265], [6.272, 7.987, 13.606], [1.386, 3.129, 13.804], [4.043, 2.83, 14.029], [3.741, 6.732, 14.757], [-0.012, 1.206, 14.875], [3.433, 9.737, 14.966], [0.02, 5.048, 14.968], [1.645, 8.045, 15.728], [2.4, 1.696, 15.9], [2.464, 4.648, 15.945], [5.288, 6.627, 16.82], [5.306, 9.835, 16.794], [5.203, 3.131, 16.551], [2.883, 6.508, 17.844], [2.897, 9.994, 17.867], [2.992, 3.124, 18.06], [0.534, 8.233, 18.084], [0.538, 1.51, 17.839], [0.514, 4.774, 17.93], [4.31, 8.241, 19.145], [4.605, 1.368, 19.15], [4.504, 4.908, 19.162], [1.358, 6.476, 20.005], [1.354, 10.043, 19.965], [1.211, 3.069, 19.985], [3.672, 6.55, 21.25], [3.678, 9.984, 21.209], [3.671, 3.058, 21.018], [6.073, 8.286, 21.066], [6.119, 1.392, 21.412], [6.074, 4.806, 21.256], [2.078, 8.308, 22.363], [2.202, 1.471, 22.531], [2.199, 4.722, 22.354], [5.414, 6.624, 23.169], [5.221, 9.922, 23.341], [5.155, 3.122, 23.259], [2.833, 6.54, 24.317], [2.886, 10.008, 24.594], [2.879, 3.119, 24.56], [0.591, 8.293, 24.492], [0.465, 1.46, 24.562], [0.546, 4.813, 24.358], [4.48, 8.067, 25.472], [4.524, 1.473, 25.864], [4.516, 5.03, 25.443]]}, "structure_relaxed_in_r2scan": {"lattice_angstrom": [[6.291, 0.0, 0.0], [0.0, 10.195, 0.0], [0.538, -1.549, 41.096]], "species": ["Ga", "Ga", "Ga", "Au", "Au", "Au", "Au", "Ga", "Au", "Au", "Ga", "Ga", "Ga", "Ga", "Ga", "Ga", "Ga", "Ga", "N", "N", "N", "N", "N", "N", "Al", "Al", "N", "N", "Al", "Al", "N", "N", "Ga", "Ga", "Ga", "N", "N", "Ga", "Al", "N", "Al", "N", "Al", "N", "Al", "N", "Ga", "N", "Ga", "N", "Ga", "N", "Ga", "N", "Al", "N", "Al", "N", "Al", "N", "Al", "N", "Ga", "N", "Ga", "N", "Ga", "N", "Ga", "N", "Al", "N", "Al", "N", "Al", "N", "Al", "N", "Ga", "N", "Ga", "N", "Ga", "N", "Ga", "N", "Al", "N", "Al", "N", "Al", "N", "Al", "N", "Ga", "N", "Ga", "N", "Ga", "N", "Ga", "N", "Al", "N", "Al", "N", "Al", "N", "Al", "N", "Ga", "N", "Ga", "N", "Ga", "N", "Ga", "N", "Al", "Al", "Al", "Al", "N", "N", "N", "N", "Ga", "N", "N", "N", "N", "Ga", "Ga", "Ga", "N", "Al", "Al", "Al", "Al", "N", "N", "N", "N", "N", "Ga", "N", "N", "Ga", "Ga", "Ga", "Ga", "Ga", "Ga", "Ga", "Au", "Ga", "Au", "Au", "Au", "Au", "Au", "Ga", "Ga", "Ga", "Ga", "Ga", "Ga", "Au", "Au", "Au", "Au", "Au", "Au", "Ga", "Ga", "Ga", "Ga", "Ga", "Ga", "Au", "Au", "Au", "Au", "Au", "Au", "Ga", "Ga", "Ga", "Ga", "Ga", "Ga", "Au", "Au", "Au", "Au", "Au", "Au", "Ga", "Ga", "Ga"], "cartesian_positions_angstrom": [[0.64, 1.5, -14.486], [1.438, 8.034, -14.274], [0.628, 4.53, -14.533], [3.133, 5.131, -13.792], [5.677, 9.584, -13.724], [5.641, 6.609, -13.705], [3.146, 0.924, -13.778], [3.14, 3.033, -12.403], [6.27, 3.035, -12.486], [3.268, 8.042, -12.426], [6.264, 5.383, -11.512], [3.154, 5.547, -11.366], [3.145, 10.343, -11.39], [6.268, 10.106, -11.366], [1.559, 2.539, -10.507], [1.378, 7.77, -10.532], [4.954, 7.741, -10.503], [4.724, 2.546, -10.492], [1.524, 5.779, -10.383], [4.756, 5.762, -10.331], [1.54, 0.578, -10.37], [4.723, 0.591, -10.341], [1.564, 3.22, -8.681], [4.725, 3.216, -8.665], [1.562, 5.118, -8.618], [4.728, 5.109, -8.588], [1.592, 8.316, -8.644], [4.731, 8.319, -8.637], [1.573, 10.196, -8.581], [4.717, 10.201, -8.569], [3.141, 5.672, -7.711], [0.005, 5.683, -7.691], [0.003, 2.544, -7.734], [3.142, 2.551, -7.745], [3.155, 7.632, -7.752], [3.141, 0.595, -7.694], [0.003, 0.59, -7.69], [0.014, 7.643, -7.722], [3.144, 0.005, -5.891], [3.147, 8.304, -5.919], [3.143, 5.108, -5.898], [3.145, 3.211, -5.921], [0.001, 0.01, -5.887], [0.002, 8.31, -5.907], [0.002, 5.106, -5.89], [0.0, 3.211, -5.915], [1.573, 7.647, -4.994], [1.573, 5.681, -4.994], [1.573, 2.55, -4.994], [1.573, 0.584, -4.994], [4.718, 7.647, -4.994], [4.718, 5.681, -4.994], [4.718, 2.55, -4.994], [4.718, 0.584, -4.994], [4.718, 0.012, -3.178], [4.718, 8.314, -3.178], [4.718, 5.109, -3.178], [4.718, 3.217, -3.178], [1.573, 0.012, -3.178], [1.573, 8.314, -3.178], [1.573, 5.109, -3.178], [1.573, 3.217, -3.178], [3.145, 7.647, -2.27], [3.145, 5.681, -2.27], [3.145, 2.55, -2.27], [3.145, 0.584, -2.27], [0.0, 7.647, -2.27], [0.0, 5.681, -2.27], [0.0, 2.55, -2.27], [0.0, 0.584, -2.27], [0.0, 0.012, -0.454], [0.0, 8.314, -0.454], [0.0, 5.109, -0.454], [0.0, 3.217, -0.454], [3.145, 0.012, -0.454], [3.145, 8.314, -0.454], [3.145, 5.109, -0.454], [3.145, 3.217, -0.454], [4.718, 7.647, 0.454], [4.718, 5.681, 0.454], [4.718, 2.55, 0.454], [4.718, 0.584, 0.454], [1.573, 7.647, 0.454], [1.573, 5.681, 0.454], [1.573, 2.55, 0.454], [1.573, 0.584, 0.454], [1.573, 0.012, 2.27], [1.573, 8.314, 2.27], [1.573, 5.109, 2.27], [1.573, 3.217, 2.27], [4.718, 0.012, 2.27], [4.718, 8.314, 2.27], [4.718, 5.109, 2.27], [4.718, 3.217, 2.27], [0.0, 7.647, 3.178], [0.0, 5.681, 3.178], [0.0, 2.55, 3.178], [0.0, 0.584, 3.178], [3.145, 7.647, 3.178], [3.145, 5.681, 3.178], [3.145, 2.55, 3.178], [3.145, 0.584, 3.178], [3.145, 0.012, 4.994], [3.145, 8.314, 4.994], [3.145, 5.109, 4.994], [3.145, 3.217, 4.994], [0.0, 0.012, 4.994], [0.0, 8.314, 4.994], [0.0, 5.109, 4.994], [0.0, 3.217, 4.994], [1.577, 7.651, 5.903], [1.572, 5.689, 5.898], [1.571, 2.554, 5.908], [1.574, 0.59, 5.898], [4.713, 7.65, 5.901], [4.718, 5.687, 5.903], [4.717, 2.554, 5.908], [4.717, 0.591, 5.901], [1.569, 5.113, 7.706], [1.574, 10.216, 7.708], [4.712, 5.111, 7.716], [4.714, 10.217, 7.712], [4.7, 8.32, 7.721], [4.703, 3.219, 7.733], [1.581, 8.318, 7.728], [1.56, 3.22, 7.733], [6.281, 7.642, 8.592], [0.003, 0.612, 8.599], [3.136, 5.699, 8.613], [0.001, 5.682, 8.615], [3.14, 0.589, 8.626], [3.13, 2.554, 8.65], [6.275, 2.568, 8.655], [3.146, 7.656, 8.661], [6.254, 8.352, 10.369], [0.01, 10.235, 10.392], [3.118, 5.122, 10.415], [0.009, 5.11, 10.434], [3.142, 10.222, 10.441], [3.098, 3.231, 10.465], [6.253, 3.223, 10.499], [3.152, 8.332, 10.535], [4.711, 5.715, 11.241], [4.731, 0.635, 11.251], [1.492, 7.734, 11.331], [1.57, 5.771, 11.298], [1.572, 0.576, 11.331], [1.541, 2.566, 11.451], [4.759, 7.669, 11.438], [4.656, 2.598, 11.455], [4.632, 5.059, 13.047], [4.859, 10.296, 13.083], [1.575, 10.053, 13.217], [1.702, 5.928, 13.28], [6.134, 8.006, 13.629], [1.466, 3.082, 13.828], [4.116, 2.804, 14.014], [3.712, 6.631, 14.758], [0.04, 1.186, 14.855], [3.45, 9.645, 14.962], [0.018, 4.958, 14.929], [1.595, 8.011, 15.712], [2.504, 1.67, 15.882], [2.477, 4.615, 15.96], [5.335, 6.603, 16.779], [5.329, 9.86, 16.805], [5.267, 3.093, 16.576], [2.927, 6.545, 17.818], [2.956, 9.956, 17.88], [3.066, 3.135, 18.048], [0.568, 8.237, 18.09], [0.632, 1.488, 17.827], [0.581, 4.78, 17.89], [4.401, 8.212, 19.138], [4.635, 1.374, 19.121], [4.554, 4.936, 19.131], [1.402, 6.469, 19.963], [1.331, 10.044, 19.94], [1.281, 3.111, 19.944], [3.7, 6.536, 21.256], [3.689, 9.976, 21.122], [3.7, 3.111, 21.01], [6.103, 8.252, 21.101], [6.123, 1.447, 21.328], [6.106, 4.818, 21.226], [2.126, 8.305, 22.356], [2.207, 1.484, 22.458], [2.202, 4.736, 22.376], [5.47, 6.591, 23.162], [5.236, 9.929, 23.231], [5.182, 3.131, 23.204], [2.792, 6.544, 24.306], [2.92, 10.024, 24.499], [2.909, 3.076, 24.52], [0.583, 8.337, 24.478], [0.458, 1.442, 24.485], [0.56, 4.768, 24.427], [4.479, 8.075, 25.424], [4.535, 1.458, 25.857], [4.492, 5.017, 25.393]]}}, {"contact_face": "(100)", "contact_strains_percent": [0.4, -7.0], "area_angstrom2": 64.1, "formula": "Al36Au25Ga69N76", "electron_barrier_eV": 1.67, "hole_barrier_eV": 2.51, "interface_energy_J_per_m2": 1.12, "rough_electron_barrier_at_the_opposite_face_eV": 1.26, "k_mesh": [4, 4, 1], "largest_force_eV_per_angstrom": 0.113, "relaxation_settled": true, "thickest_mixed_layer_angstrom": 0.0, "contact_atoms": 54, "contact_atoms_over_3.6_angstrom_from_the_semiconductors": 37, "structure_from_the_learned_potential": {"lattice_angstrom": [[3.145, 5.098, 0.0], [-9.436, 5.098, 0.0], [4.257, -1.168, 41.134]], "species": ["Ga", "Ga", "Ga", "Au", "Au", "Au", "Au", "Ga", "Ga", "Au", "Au", "Ga", "Ga", "Ga", "Ga", "Ga", "Ga", "Ga", "Ga", "N", "N", "N", "N", "N", "N", "N", "N", "Al", "Al", "Al", "Al", "Ga", "Ga", "N", "N", "N", "Ga", "Ga", "N", "N", "N", "N", "N", "Al", "Al", "Al", "Al", "N", "N", "N", "N", "Ga", "Ga", "Ga", "Ga", "Al", "N", "Al", "N", "Al", "N", "Al", "N", "Ga", "N", "Ga", "N", "Ga", "N", "Ga", "N", "Al", "N", "Al", "N", "Al", "N", "Al", "N", "Ga", "N", "Ga", "N", "Ga", "N", "Ga", "N", "Al", "N", "Al", "N", "Al", "N", "Al", "N", "Ga", "N", "Ga", "N", "Ga", "N", "Ga", "N", "Al", "N", "Al", "N", "Al", "N", "Al", "N", "Ga", "N", "Ga", "N", "Ga", "N", "Ga", "N", "Al", "N", "Al", "N", "Al", "N", "Al", "N", "Ga", "N", "Ga", "N", "Ga", "N", "Ga", "N", "Al", "Al", "Al", "Al", "N", "N", "N", "N", "N", "N", "N", "N", "Ga", "Ga", "Ga", "Ga", "Al", "Al", "Al", "Al", "N", "N", "N", "N", "N", "N", "N", "N", "Ga", "Ga", "Ga", "Ga", "Ga", "Ga", "Ga", "Ga", "Au", "Au", "Au", "Au", "Ga", "Au", "Au", "Au", "Ga", "Ga", "Ga", "Ga", "Ga", "Ga", "Au", "Au", "Au", "Au", "Au", "Au", "Ga", "Ga", "Ga", "Ga", "Ga", "Ga", "Au", "Au", "Au", "Au", "Au", "Au", "Ga", "Ga", "Ga"], "cartesian_positions_angstrom": [[0.017, 6.851, -17.464], [-2.887, 8.147, -17.44], [-6.84, 9.128, -17.354], [-7.612, 5.053, -16.637], [-4.767, 5.71, -16.549], [-0.759, 1.35, -16.494], [-1.888, 5.543, -16.487], [-4.989, 7.959, -15.412], [-1.829, 3.251, -15.347], [1.54, 2.868, -15.19], [-4.635, 2.936, -15.134], [1.609, 5.248, -14.276], [-7.864, 5.436, -14.16], [-4.712, 5.198, -14.086], [-1.549, 5.477, -14.037], [-3.267, 7.704, -13.243], [-0.108, 2.572, -13.227], [-6.212, 7.658, -13.184], [-2.98, 2.578, -13.157], [-0.027, 0.583, -13.101], [0.092, 5.712, -13.096], [-6.282, 5.693, -13.073], [-3.174, 5.731, -13.044], [0.0, 3.207, -11.396], [-3.155, 8.308, -11.393], [-6.301, 8.306, -11.386], [-3.144, 3.222, -11.366], [-6.296, 10.195, -11.32], [0.026, 5.092, -11.313], [-6.297, 5.093, -11.295], [-3.148, 5.11, -11.282], [-1.58, 7.63, -10.461], [-7.873, 7.624, -10.456], [-1.556, 5.672, -10.436], [-7.872, 5.669, -10.429], [1.58, 5.677, -10.423], [-4.72, 7.633, -10.442], [-1.563, 2.538, -10.434], [-4.726, 5.674, -10.415], [1.572, 3.204, -8.65], [-4.72, 3.203, -8.651], [-4.721, 8.305, -8.643], [-1.57, 3.211, -8.638], [-1.566, 5.105, -8.604], [1.575, 5.1, -8.602], [-7.866, 5.102, -8.602], [-4.721, 5.098, -8.597], [-3.144, 5.676, -7.716], [0.003, 5.679, -7.712], [-0.001, 0.58, -7.711], [-6.294, 5.676, -7.711], [-3.147, 2.544, -7.719], [-6.293, 7.638, -7.718], [-3.146, 7.639, -7.719], [0.002, 2.542, -7.715], [-3.144, 5.106, -5.89], [-3.146, 3.212, -5.912], [0.001, 5.106, -5.889], [0.0, 3.212, -5.911], [-6.291, 5.105, -5.889], [-3.146, 8.308, -5.912], [0.0, 0.008, -5.889], [-6.292, 8.308, -5.912], [-4.718, 2.55, -4.994], [-1.573, 5.681, -4.994], [-1.573, 2.55, -4.994], [1.573, 5.681, -4.994], [-4.718, 7.647, -4.994], [-4.718, 5.681, -4.994], [1.573, 2.55, -4.994], [-7.864, 5.681, -4.994], [-1.573, 5.109, -3.178], [-1.573, 3.217, -3.178], [1.573, 5.109, -3.178], [1.573, 3.217, -3.178], [-4.718, 5.109, -3.178], [-4.718, 3.217, -3.178], [-7.864, 5.109, -3.178], [-4.718, 8.314, -3.178], [-3.145, 2.55, -2.27], [0.0, 5.681, -2.27], [0.0, 2.55, -2.27], [0.0, 0.584, -2.27], [-3.145, 7.647, -2.27], [-3.145, 5.681, -2.27], [-6.291, 7.647, -2.27], [-6.291, 5.681, -2.27], [0.0, 5.109, -0.454], [0.0, 3.217, -0.454], [0.0, 0.012, -0.454], [-6.291, 8.314, -0.454], [-3.145, 5.109, -0.454], [-3.145, 3.217, -0.454], [-6.291, 5.109, -0.454], [-3.145, 8.314, -0.454], [-1.573, 2.55, 0.454], [1.573, 5.681, 0.454], [1.573, 2.55, 0.454], [-7.864, 5.681, 0.454], [-4.718, 2.55, 0.454], [-1.573, 5.681, 0.454], [-4.718, 7.647, 0.454], [-4.718, 5.681, 0.454], [1.573, 5.109, 2.27], [1.573, 3.217, 2.27], [-7.864, 5.109, 2.27], [-4.718, 8.314, 2.27], [-1.573, 5.109, 2.27], [-1.573, 3.217, 2.27], [-4.718, 5.109, 2.27], [-4.718, 3.217, 2.27], [0.0, 2.55, 3.178], [0.0, 0.584, 3.178], [-6.291, 7.647, 3.178], [-6.291, 5.681, 3.178], [-3.145, 2.55, 3.178], [0.0, 5.681, 3.178], [-3.145, 7.647, 3.178], [-3.145, 5.681, 3.178], [0.0, 0.012, 4.994], [-6.291, 8.314, 4.994], [-6.291, 5.109, 4.994], [-3.145, 8.314, 4.994], [0.0, 5.109, 4.994], [0.0, 3.217, 4.994], [-3.145, 5.109, 4.994], [-3.145, 3.217, 4.994], [1.574, 2.551, 5.891], [-7.864, 5.685, 5.903], [-4.717, 7.649, 5.894], [-4.721, 5.685, 5.901], [-1.574, 2.554, 5.897], [1.573, 5.688, 5.9], [-4.716, 2.554, 5.9], [-1.572, 5.687, 5.901], [1.573, 5.11, 7.699], [-4.723, 5.108, 7.703], [-1.571, 5.114, 7.703], [-7.864, 5.106, 7.705], [1.577, 3.216, 7.72], [-4.716, 8.312, 7.726], [-1.573, 3.219, 7.733], [-4.713, 3.214, 7.74], [-3.152, 5.681, 8.601], [0.007, 5.688, 8.614], [-0.003, 0.585, 8.618], [-6.297, 5.682, 8.622], [0.006, 2.549, 8.606], [-6.288, 7.643, 8.613], [-3.145, 7.644, 8.624], [-3.139, 2.552, 8.641], [-3.144, 5.117, 10.394], [-6.303, 10.194, 10.404], [-0.006, 5.114, 10.408], [-6.295, 5.099, 10.42], [0.022, 3.218, 10.441], [-3.151, 8.321, 10.461], [-6.289, 8.311, 10.455], [-3.12, 3.228, 10.513], [-1.576, 5.75, 11.208], [-4.726, 5.687, 11.272], [1.565, 5.704, 11.307], [-7.884, 5.682, 11.292], [-1.578, 7.693, 11.394], [-7.852, 7.636, 11.358], [-4.717, 7.65, 11.386], [-1.535, 2.57, 11.403], [-1.825, 5.515, 13.136], [1.542, 5.079, 13.139], [-7.948, 5.185, 13.169], [-4.449, 5.33, 13.199], [-0.596, 3.366, 13.638], [-4.632, 7.869, 13.922], [-7.359, 7.783, 13.895], [-5.007, 2.87, 13.985], [-2.775, 3.475, 14.902], [0.088, 5.84, 15.143], [-0.152, 0.962, 14.998], [-6.275, 5.275, 15.137], [1.111, 3.335, 16.309], [-2.152, 5.49, 16.378], [-5.037, 7.249, 16.362], [-1.827, 1.74, 17.178], [-5.224, 3.357, 16.729], [-8.371, 5.078, 17.004], [-0.167, 4.892, 18.148], [-3.339, 6.713, 18.347], [-6.434, 8.307, 18.339], [-3.002, 3.788, 18.231], [-6.033, 5.445, 18.094], [0.323, 2.031, 18.545], [-0.974, 6.942, 19.468], [-4.201, 8.858, 19.583], [1.997, 5.174, 19.6], [-1.112, 3.691, 20.305], [-4.376, 5.184, 20.224], [-7.176, 6.97, 20.437], [0.246, 5.541, 21.674], [-2.958, 7.157, 21.285], [-6.044, 8.928, 21.819], [-3.413, 3.22, 21.584], [-6.461, 4.892, 21.755], [-0.181, 1.541, 21.464], [-2.124, 5.193, 22.64], [-5.041, 6.85, 22.851], [1.003, 3.34, 22.757]]}, "structure_relaxed_in_r2scan": {"lattice_angstrom": [[3.145, 5.098, 0.0], [-9.436, 5.098, 0.0], [4.219, -1.105, 41.131]], "species": ["Ga", "Ga", "Ga", "Au", "Au", "Au", "Au", "Ga", "Ga", "Au", "Au", "Ga", "Ga", "Ga", "Ga", "Ga", "Ga", "Ga", "Ga", "N", "N", "N", "N", "N", "N", "N", "N", "Al", "Al", "Al", "Al", "Ga", "Ga", "N", "N", "N", "Ga", "Ga", "N", "N", "N", "N", "N", "Al", "Al", "Al", "Al", "N", "N", "N", "N", "Ga", "Ga", "Ga", "Ga", "Al", "N", "Al", "N", "Al", "N", "Al", "N", "Ga", "N", "Ga", "N", "Ga", "N", "Ga", "N", "Al", "N", "Al", "N", "Al", "N", "Al", "N", "Ga", "N", "Ga", "N", "Ga", "N", "Ga", "N", "Al", "N", "Al", "N", "Al", "N", "Al", "N", "Ga", "N", "Ga", "N", "Ga", "N", "Ga", "N", "Al", "N", "Al", "N", "Al", "N", "Al", "N", "Ga", "N", "Ga", "N", "Ga", "N", "Ga", "N", "Al", "N", "Al", "N", "Al", "N", "Al", "N", "Ga", "N", "Ga", "N", "Ga", "N", "Ga", "N", "Al", "Al", "Al", "Al", "N", "N", "N", "N", "N", "N", "N", "N", "Ga", "Ga", "Ga", "Ga", "Al", "Al", "Al", "Al", "N", "N", "N", "N", "N", "N", "N", "N", "Ga", "Ga", "Ga", "Ga", "Ga", "Ga", "Ga", "Ga", "Au", "Au", "Au", "Au", "Ga", "Au", "Au", "Au", "Ga", "Ga", "Ga", "Ga", "Ga", "Ga", "Au", "Au", "Au", "Au", "Au", "Au", "Ga", "Ga", "Ga", "Ga", "Ga", "Ga", "Au", "Au", "Au", "Au", "Au", "Au", "Ga", "Ga", "Ga"], "cartesian_positions_angstrom": [[0.059, 6.817, -17.588], [-2.778, 8.113, -17.489], [-6.785, 9.086, -17.365], [-7.596, 4.999, -16.677], [-4.741, 5.677, -16.562], [-0.804, 1.306, -16.442], [-1.853, 5.577, -16.522], [-4.858, 7.943, -15.348], [-1.832, 3.276, -15.339], [1.485, 2.925, -15.225], [-4.662, 2.965, -15.105], [1.595, 5.279, -14.25], [-7.869, 5.427, -14.198], [-4.715, 5.275, -14.098], [-1.547, 5.487, -14.063], [-3.255, 7.714, -13.234], [-0.116, 2.593, -13.24], [-6.251, 7.698, -13.232], [-2.979, 2.612, -13.175], [-0.016, 0.601, -13.097], [0.078, 5.744, -13.08], [-6.303, 5.728, -13.072], [-3.16, 5.745, -13.031], [-0.002, 3.215, -11.38], [-3.155, 8.321, -11.382], [-6.304, 8.312, -11.39], [-3.146, 3.226, -11.354], [-6.296, 10.204, -11.327], [0.019, 5.104, -11.316], [-6.303, 5.11, -11.31], [-3.149, 5.114, -11.285], [-1.582, 7.638, -10.466], [-7.872, 7.634, -10.464], [-1.561, 5.683, -10.421], [-7.874, 5.679, -10.418], [1.579, 5.684, -10.413], [-4.727, 7.642, -10.458], [-1.566, 2.543, -10.44], [-4.729, 5.685, -10.409], [1.572, 3.206, -8.643], [-4.722, 3.206, -8.644], [-4.723, 8.307, -8.642], [-1.572, 3.212, -8.631], [-1.569, 5.107, -8.608], [1.574, 5.102, -8.608], [-7.869, 5.105, -8.609], [-4.724, 5.102, -8.605], [-3.147, 5.679, -7.713], [0.002, 5.681, -7.71], [-0.001, 0.582, -7.708], [-6.295, 5.678, -7.709], [-3.148, 2.546, -7.721], [-6.294, 7.641, -7.721], [-3.149, 7.642, -7.723], [0.002, 2.544, -7.718], [-3.145, 5.106, -5.895], [-3.146, 3.212, -5.909], [0.0, 5.107, -5.894], [0.001, 3.212, -5.907], [-6.292, 5.106, -5.894], [-3.146, 8.308, -5.91], [-0.0, 0.008, -5.894], [-6.291, 8.308, -5.909], [-4.718, 2.55, -4.994], [-1.573, 5.681, -4.994], [-1.573, 2.55, -4.994], [1.573, 5.681, -4.994], [-4.718, 7.647, -4.994], [-4.718, 5.681, -4.994], [1.573, 2.55, -4.994], [-7.864, 5.681, -4.994], [-1.573, 5.109, -3.178], [-1.573, 3.217, -3.178], [1.573, 5.109, -3.178], [1.573, 3.217, -3.178], [-4.718, 5.109, -3.178], [-4.718, 3.217, -3.178], [-7.864, 5.109, -3.178], [-4.718, 8.314, -3.178], [-3.145, 2.55, -2.27], [0.0, 5.681, -2.27], [0.0, 2.55, -2.27], [0.0, 0.584, -2.27], [-3.145, 7.647, -2.27], [-3.145, 5.681, -2.27], [-6.291, 7.647, -2.27], [-6.291, 5.681, -2.27], [0.0, 5.109, -0.454], [0.0, 3.217, -0.454], [0.0, 0.012, -0.454], [-6.291, 8.314, -0.454], [-3.145, 5.109, -0.454], [-3.145, 3.217, -0.454], [-6.291, 5.109, -0.454], [-3.145, 8.314, -0.454], [-1.573, 2.55, 0.454], [1.573, 5.681, 0.454], [1.573, 2.55, 0.454], [-7.864, 5.681, 0.454], [-4.718, 2.55, 0.454], [-1.573, 5.681, 0.454], [-4.718, 7.647, 0.454], [-4.718, 5.681, 0.454], [1.573, 5.109, 2.27], [1.573, 3.217, 2.27], [-7.864, 5.109, 2.27], [-4.718, 8.314, 2.27], [-1.573, 5.109, 2.27], [-1.573, 3.217, 2.27], [-4.718, 5.109, 2.27], [-4.718, 3.217, 2.27], [0.0, 2.55, 3.178], [0.0, 0.584, 3.178], [-6.291, 7.647, 3.178], [-6.291, 5.681, 3.178], [-3.145, 2.55, 3.178], [0.0, 5.681, 3.178], [-3.145, 7.647, 3.178], [-3.145, 5.681, 3.178], [0.0, 0.012, 4.994], [-6.291, 8.314, 4.994], [-6.291, 5.109, 4.994], [-3.145, 8.314, 4.994], [0.0, 5.109, 4.994], [0.0, 3.217, 4.994], [-3.145, 5.109, 4.994], [-3.145, 3.217, 4.994], [1.573, 2.55, 5.899], [-7.865, 5.685, 5.897], [-4.717, 7.648, 5.903], [-4.721, 5.685, 5.895], [-1.575, 2.554, 5.906], [1.573, 5.688, 5.894], [-4.717, 2.553, 5.909], [-1.572, 5.688, 5.895], [1.57, 5.111, 7.702], [-4.725, 5.11, 7.706], [-1.573, 5.116, 7.706], [-7.867, 5.109, 7.707], [1.574, 3.216, 7.717], [-4.717, 8.313, 7.724], [-1.577, 3.219, 7.73], [-4.715, 3.215, 7.737], [-3.153, 5.689, 8.588], [0.005, 5.691, 8.605], [-0.006, 0.59, 8.608], [-6.3, 5.687, 8.61], [0.001, 2.553, 8.622], [-6.29, 7.645, 8.626], [-3.146, 7.649, 8.641], [-3.143, 2.552, 8.655], [-3.145, 5.129, 10.393], [-6.309, 10.203, 10.407], [-0.014, 5.117, 10.415], [-6.296, 5.106, 10.42], [0.014, 3.222, 10.439], [-3.155, 8.328, 10.462], [-6.293, 8.318, 10.448], [-3.127, 3.238, 10.496], [-1.578, 5.76, 11.205], [-4.728, 5.701, 11.256], [1.559, 5.71, 11.302], [-7.882, 5.691, 11.284], [-1.575, 7.71, 11.413], [-7.858, 7.655, 11.374], [-4.726, 7.665, 11.404], [-1.551, 2.584, 11.419], [-1.867, 5.527, 13.146], [1.556, 5.057, 13.13], [-7.941, 5.137, 13.149], [-4.417, 5.301, 13.177], [-0.755, 3.355, 13.668], [-4.661, 7.86, 13.937], [-7.49, 7.763, 13.889], [-4.942, 2.894, 13.982], [-2.803, 3.389, 15.257], [0.087, 5.755, 15.117], [-0.124, 0.947, 14.984], [-6.245, 5.326, 15.07], [1.124, 3.291, 16.343], [-2.168, 5.664, 16.316], [-5.021, 7.253, 16.381], [-1.802, 1.666, 17.149], [-5.211, 3.371, 16.724], [-8.325, 4.96, 16.921], [-0.218, 4.884, 18.104], [-3.372, 6.699, 18.364], [-6.45, 8.304, 18.33], [-2.959, 3.782, 18.173], [-6.051, 5.441, 18.048], [0.343, 1.969, 18.476], [-0.985, 6.975, 19.434], [-4.185, 8.903, 19.634], [1.952, 5.196, 19.583], [-1.097, 3.765, 20.279], [-4.366, 5.259, 20.254], [-7.144, 6.976, 20.426], [0.289, 5.551, 21.682], [-2.892, 7.206, 21.307], [-5.981, 8.93, 21.771], [-3.362, 3.228, 21.505], [-6.378, 4.93, 21.806], [-0.153, 1.594, 21.371], [-2.12, 5.19, 22.616], [-4.976, 6.889, 22.958], [1.036, 3.339, 22.768]]}}, {"contact_face": "(001)", "contact_strains_percent": [1.0, -5.2], "area_angstrom2": 64.1, "formula": "Al36Au26Ga61N72", "electron_barrier_eV": 1.75, "hole_barrier_eV": 2.43, "interface_energy_J_per_m2": 1.4, "rough_electron_barrier_at_the_opposite_face_eV": 1.76, "k_mesh": [4, 4, 1], "largest_force_eV_per_angstrom": 0.069, "relaxation_settled": true, "thickest_mixed_layer_angstrom": 0.0, "contact_atoms": 51, "contact_atoms_over_3.6_angstrom_from_the_semiconductors": 35, "structure_from_the_learned_potential": {"lattice_angstrom": [[3.145, 5.098, 0.0], [-9.436, 5.098, 0.0], [-1.315, -1.023, 39.38]], "species": ["Ga", "Ga", "Ga", "Ga", "Ga", "Au", "Au", "Au", "Au", "Au", "Au", "Ga", "Ga", "Ga", "Al", "N", "N", "Al", "N", "Al", "N", "Al", "N", "Ga", "Ga", "N", "N", "Ga", "N", "Ga", "N", "N", "Al", "Al", "Al", "N", "Al", "N", "N", "N", "N", "N", "Ga", "Ga", "Ga", "Ga", "Al", "N", "Al", "N", "Al", "N", "Al", "N", "Ga", "N", "Ga", "N", "Ga", "N", "Ga", "N", "Al", "N", "Al", "N", "Al", "N", "Al", "N", "Ga", "N", "Ga", "N", "Ga", "N", "Ga", "N", "Al", "N", "Al", "N", "Al", "N", "Al", "N", "Ga", "N", "Ga", "N", "Ga", "N", "Ga", "N", "Al", "N", "Al", "N", "Al", "N", "Al", "N", "Ga", "N", "Ga", "N", "Ga", "N", "Ga", "N", "Al", "N", "Al", "N", "Al", "N", "Al", "N", "Ga", "N", "Ga", "N", "Ga", "N", "Ga", "N", "Al", "Al", "Al", "Al", "N", "N", "N", "N", "N", "Ga", "N", "N", "Ga", "Ga", "Ga", "N", "Al", "Al", "N", "Al", "N", "Al", "N", "N", "N", "N", "Ga", "N", "Ga", "N", "Ga", "Ga", "Ga", "Ga", "Ga", "Ga", "Au", "Au", "Au", "Au", "Ga", "Au", "Au", "Au", "Au", "Ga", "Ga", "Ga", "Ga", "Ga", "Ga", "Au", "Au", "Au", "Au", "Au", "Au", "Ga", "Ga", "Ga", "Ga", "Ga", "Ga", "Au", "Au", "Au", "Au", "Au", "Au"], "cartesian_positions_angstrom": [[-2.994, 5.39, -16.377], [-6.125, 6.99, -16.322], [0.322, 4.039, -15.858], [-4.599, 3.165, -15.209], [-8.589, 6.175, -15.056], [-4.704, 8.592, -14.906], [-6.322, 5.696, -13.891], [-3.564, 5.132, -13.868], [-0.854, 5.889, -13.825], [0.02, 3.051, -13.555], [1.956, 5.436, -13.65], [-2.599, 2.8, -13.201], [-3.161, 7.569, -13.202], [-6.602, 8.109, -13.236], [-6.286, 5.073, -11.378], [-3.134, 8.275, -11.4], [-3.088, 3.201, -11.329], [-0.009, 5.089, -11.321], [0.004, 3.231, -11.289], [-3.156, 5.072, -11.296], [-6.292, 8.33, -11.324], [3.086, 5.103, -11.269], [-7.873, 5.674, -10.498], [-1.548, 7.634, -10.476], [-4.72, 7.628, -10.468], [-1.582, 5.687, -10.443], [-4.736, 5.668, -10.442], [-7.87, 7.637, -10.448], [1.542, 5.7, -10.398], [-1.542, 2.554, -10.391], [-4.714, 3.203, -8.658], [-4.714, 8.303, -8.661], [-7.862, 5.097, -8.624], [-4.723, 5.095, -8.607], [-1.573, 5.106, -8.596], [1.576, 3.195, -8.63], [1.561, 5.087, -8.581], [-1.57, 3.218, -8.598], [0.004, 0.574, -7.726], [-6.297, 5.675, -7.728], [-3.152, 5.68, -7.722], [-0.005, 5.681, -7.707], [-3.143, 7.644, -7.727], [-6.283, 7.641, -7.719], [-3.15, 2.548, -7.708], [0.005, 2.541, -7.701], [-3.146, 5.109, -5.892], [-3.148, 3.215, -5.905], [-0.001, 5.105, -5.884], [0.002, 3.212, -5.902], [-6.292, 5.105, -5.895], [-3.145, 8.308, -5.918], [0.003, 0.006, -5.892], [-6.289, 8.307, -5.913], [-4.718, 2.55, -4.994], [-1.573, 5.681, -4.994], [-1.573, 2.55, -4.994], [1.573, 5.681, -4.994], [-4.718, 7.647, -4.994], [-4.718, 5.681, -4.994], [1.573, 2.55, -4.994], [-7.864, 5.681, -4.994], [-1.573, 5.109, -3.178], [-1.573, 3.217, -3.178], [1.573, 5.109, -3.178], [1.573, 3.217, -3.178], [-4.718, 5.109, -3.178], [-4.718, 3.217, -3.178], [-7.864, 5.109, -3.178], [-4.718, 8.314, -3.178], [-3.145, 2.55, -2.27], [0.0, 5.681, -2.27], [0.0, 2.55, -2.27], [0.0, 0.584, -2.27], [-3.145, 7.647, -2.27], [-3.145, 5.681, -2.27], [-6.291, 7.647, -2.27], [-6.291, 5.681, -2.27], [0.0, 5.109, -0.454], [0.0, 3.217, -0.454], [0.0, 0.012, -0.454], [-6.291, 8.314, -0.454], [-3.145, 5.109, -0.454], [-3.145, 3.217, -0.454], [-6.291, 5.109, -0.454], [-3.145, 8.314, -0.454], [-1.573, 2.55, 0.454], [1.573, 5.681, 0.454], [1.573, 2.55, 0.454], [-7.864, 5.681, 0.454], [-4.718, 2.55, 0.454], [-1.573, 5.681, 0.454], [-4.718, 7.647, 0.454], [-4.718, 5.681, 0.454], [1.573, 5.109, 2.27], [1.573, 3.217, 2.27], [-7.864, 5.109, 2.27], [-4.718, 8.314, 2.27], [-1.573, 5.109, 2.27], [-1.573, 3.217, 2.27], [-4.718, 5.109, 2.27], [-4.718, 3.217, 2.27], [0.0, 2.55, 3.178], [0.0, 0.584, 3.178], [-6.291, 7.647, 3.178], [-6.291, 5.681, 3.178], [-3.145, 2.55, 3.178], [0.0, 5.681, 3.178], [-3.145, 7.647, 3.178], [-3.145, 5.681, 3.178], [0.0, 0.012, 4.994], [-6.291, 8.314, 4.994], [-6.291, 5.109, 4.994], [-3.145, 8.314, 4.994], [0.0, 5.109, 4.994], [0.0, 3.217, 4.994], [-3.145, 5.109, 4.994], [-3.145, 3.217, 4.994], [1.574, 2.554, 5.9], [-7.867, 5.686, 5.908], [-4.72, 7.653, 5.896], [-4.721, 5.689, 5.899], [-1.571, 2.55, 5.893], [1.574, 5.682, 5.911], [-4.718, 2.552, 5.89], [-1.571, 5.686, 5.899], [-4.724, 5.113, 7.697], [-1.566, 5.107, 7.696], [-7.869, 5.114, 7.712], [1.578, 5.11, 7.718], [-4.717, 3.219, 7.719], [-4.725, 8.317, 7.732], [-1.566, 3.213, 7.725], [1.576, 3.216, 7.738], [-3.144, 5.686, 8.586], [-3.143, 7.644, 8.599], [-6.299, 5.689, 8.62], [0.0, 5.682, 8.621], [-3.144, 2.544, 8.603], [-6.29, 7.651, 8.635], [0.001, 2.547, 8.624], [0.002, 0.581, 8.655], [-3.145, 5.106, 10.368], [-6.298, 5.092, 10.408], [-3.142, 8.311, 10.44], [-0.003, 5.113, 10.422], [-3.143, 3.227, 10.441], [-6.288, 10.211, 10.465], [0.005, 3.226, 10.465], [-6.283, 8.322, 10.508], [-4.725, 5.673, 11.222], [-1.586, 5.706, 11.252], [-1.564, 7.652, 11.331], [1.56, 5.726, 11.303], [-4.698, 7.632, 11.361], [-7.845, 5.697, 11.334], [-7.865, 7.665, 11.384], [-1.579, 2.596, 11.374], [-4.491, 5.36, 13.138], [-1.884, 5.464, 13.201], [-7.715, 5.409, 13.274], [1.44, 5.476, 13.229], [-3.982, 7.857, 13.744], [1.091, 3.034, 13.804], [-4.353, 2.784, 13.885], [-1.651, 2.995, 13.876], [-6.151, 8.498, 14.872], [-0.051, 0.883, 15.16], [-5.936, 4.88, 15.172], [-0.308, 5.33, 15.291], [-4.704, 7.083, 16.443], [-3.63, 4.541, 16.47], [-1.113, 3.044, 16.522], [-7.432, 6.435, 16.676], [2.519, 5.22, 17.48], [-0.534, 7.008, 17.2], [-3.412, 8.945, 17.517], [-6.548, 7.998, 18.52], [0.1, 4.572, 18.237], [-2.858, 6.258, 18.357], [-8.012, 5.373, 19.128], [-1.613, 1.992, 19.023], [-4.436, 3.705, 19.046], [0.826, 2.73, 20.039], [-1.974, 4.45, 19.947], [-5.15, 6.202, 19.727], [-5.754, 8.828, 20.975], [0.45, 5.335, 20.947], [-2.263, 7.172, 20.787], [-0.299, 1.115, 21.755], [-2.91, 2.687, 21.639], [-6.293, 4.525, 21.31], [1.513, 3.538, 22.528], [-1.803, 5.336, 22.569], [-4.424, 6.974, 22.187]]}, "structure_relaxed_in_r2scan": {"lattice_angstrom": [[3.145, 5.098, 0.0], [-9.436, 5.098, 0.0], [-1.202, -1.018, 39.316]], "species": ["Ga", "Ga", "Ga", "Ga", "Ga", "Au", "Au", "Au", "Au", "Au", "Au", "Ga", "Ga", "Ga", "Al", "N", "N", "Al", "N", "Al", "N", "Al", "N", "Ga", "Ga", "N", "N", "Ga", "N", "Ga", "N", "N", "Al", "Al", "Al", "N", "Al", "N", "N", "N", "N", "N", "Ga", "Ga", "Ga", "Ga", "Al", "N", "Al", "N", "Al", "N", "Al", "N", "Ga", "N", "Ga", "N", "Ga", "N", "Ga", "N", "Al", "N", "Al", "N", "Al", "N", "Al", "N", "Ga", "N", "Ga", "N", "Ga", "N", "Ga", "N", "Al", "N", "Al", "N", "Al", "N", "Al", "N", "Ga", "N", "Ga", "N", "Ga", "N", "Ga", "N", "Al", "N", "Al", "N", "Al", "N", "Al", "N", "Ga", "N", "Ga", "N", "Ga", "N", "Ga", "N", "Al", "N", "Al", "N", "Al", "N", "Al", "N", "Ga", "N", "Ga", "N", "Ga", "N", "Ga", "N", "Al", "Al", "Al", "Al", "N", "N", "N", "N", "N", "Ga", "N", "N", "Ga", "Ga", "Ga", "N", "Al", "Al", "N", "Al", "N", "Al", "N", "N", "N", "N", "Ga", "N", "Ga", "N", "Ga", "Ga", "Ga", "Ga", "Ga", "Ga", "Au", "Au", "Au", "Au", "Ga", "Au", "Au", "Au", "Au", "Ga", "Ga", "Ga", "Ga", "Ga", "Ga", "Au", "Au", "Au", "Au", "Au", "Au", "Ga", "Ga", "Ga", "Ga", "Ga", "Ga", "Au", "Au", "Au", "Au", "Au", "Au"], "cartesian_positions_angstrom": [[-3.103, 5.445, -16.385], [-6.24, 6.927, -16.304], [0.367, 4.082, -15.861], [-4.448, 3.238, -15.192], [-8.587, 6.155, -15.142], [-4.757, 8.513, -14.972], [-6.36, 5.611, -13.857], [-3.532, 5.304, -13.813], [-0.769, 5.9, -13.762], [0.045, 3.022, -13.552], [2.006, 5.386, -13.68], [-2.613, 2.907, -13.218], [-3.086, 7.738, -13.246], [-6.607, 8.038, -13.229], [-6.287, 5.101, -11.385], [-3.123, 8.3, -11.378], [-3.086, 3.232, -11.319], [-0.013, 5.092, -11.32], [0.001, 3.242, -11.266], [-3.158, 5.105, -11.285], [-6.292, 8.333, -11.318], [3.08, 5.112, -11.31], [-7.885, 5.681, -10.483], [-1.54, 7.65, -10.478], [-4.713, 7.642, -10.478], [-1.582, 5.704, -10.422], [-4.738, 5.686, -10.422], [-7.875, 7.644, -10.449], [1.54, 5.706, -10.394], [-1.541, 2.559, -10.399], [-4.712, 3.211, -8.641], [-4.711, 8.308, -8.648], [-7.868, 5.104, -8.643], [-4.726, 5.104, -8.614], [-1.574, 5.111, -8.603], [1.578, 3.202, -8.612], [1.562, 5.096, -8.598], [-1.57, 3.222, -8.583], [0.002, 0.58, -7.718], [-6.3, 5.681, -7.722], [-3.152, 5.686, -7.712], [-0.004, 5.686, -7.7], [-3.143, 7.649, -7.732], [-6.281, 7.645, -7.725], [-3.149, 2.551, -7.711], [0.006, 2.545, -7.706], [-3.147, 5.109, -5.899], [-3.148, 3.214, -5.894], [-0.001, 5.105, -5.893], [0.002, 3.211, -5.891], [-6.293, 5.107, -5.905], [-3.145, 8.309, -5.907], [0.002, 0.006, -5.902], [-6.288, 8.307, -5.903], [-4.718, 2.55, -4.994], [-1.573, 5.681, -4.994], [-1.573, 2.55, -4.994], [1.573, 5.681, -4.994], [-4.718, 7.647, -4.994], [-4.718, 5.681, -4.994], [1.573, 2.55, -4.994], [-7.864, 5.681, -4.994], [-1.573, 5.109, -3.178], [-1.573, 3.217, -3.178], [1.573, 5.109, -3.178], [1.573, 3.217, -3.178], [-4.718, 5.109, -3.178], [-4.718, 3.217, -3.178], [-7.864, 5.109, -3.178], [-4.718, 8.314, -3.178], [-3.145, 2.55, -2.27], [0.0, 5.681, -2.27], [0.0, 2.55, -2.27], [0.0, 0.584, -2.27], [-3.145, 7.647, -2.27], [-3.145, 5.681, -2.27], [-6.291, 7.647, -2.27], [-6.291, 5.681, -2.27], [0.0, 5.109, -0.454], [0.0, 3.217, -0.454], [0.0, 0.012, -0.454], [-6.291, 8.314, -0.454], [-3.145, 5.109, -0.454], [-3.145, 3.217, -0.454], [-6.291, 5.109, -0.454], [-3.145, 8.314, -0.454], [-1.573, 2.55, 0.454], [1.573, 5.681, 0.454], [1.573, 2.55, 0.454], [-7.864, 5.681, 0.454], [-4.718, 2.55, 0.454], [-1.573, 5.681, 0.454], [-4.718, 7.647, 0.454], [-4.718, 5.681, 0.454], [1.573, 5.109, 2.27], [1.573, 3.217, 2.27], [-7.864, 5.109, 2.27], [-4.718, 8.314, 2.27], [-1.573, 5.109, 2.27], [-1.573, 3.217, 2.27], [-4.718, 5.109, 2.27], [-4.718, 3.217, 2.27], [0.0, 2.55, 3.178], [0.0, 0.584, 3.178], [-6.291, 7.647, 3.178], [-6.291, 5.681, 3.178], [-3.145, 2.55, 3.178], [0.0, 5.681, 3.178], [-3.145, 7.647, 3.178], [-3.145, 5.681, 3.178], [0.0, 0.012, 4.994], [-6.291, 8.314, 4.994], [-6.291, 5.109, 4.994], [-3.145, 8.314, 4.994], [0.0, 5.109, 4.994], [0.0, 3.217, 4.994], [-3.145, 5.109, 4.994], [-3.145, 3.217, 4.994], [1.572, 2.553, 5.908], [-7.867, 5.686, 5.897], [-4.721, 7.65, 5.904], [-4.721, 5.688, 5.889], [-1.572, 2.548, 5.903], [1.574, 5.683, 5.902], [-4.718, 2.549, 5.898], [-1.571, 5.685, 5.889], [-4.733, 5.11, 7.7], [-1.574, 5.104, 7.7], [-7.879, 5.111, 7.713], [1.568, 5.109, 7.722], [-4.724, 3.215, 7.712], [-4.733, 8.313, 7.724], [-1.577, 3.209, 7.721], [1.565, 3.214, 7.73], [-3.152, 5.684, 8.571], [-3.151, 7.641, 8.613], [-6.309, 5.691, 8.599], [-0.008, 5.68, 8.609], [-3.154, 2.54, 8.625], [-6.301, 7.65, 8.646], [-0.01, 2.546, 8.641], [-0.007, 0.584, 8.636], [-3.162, 5.1, 10.368], [-6.315, 5.095, 10.404], [-3.159, 8.313, 10.424], [-0.013, 5.111, 10.433], [-3.162, 3.218, 10.44], [-6.306, 10.218, 10.468], [-0.014, 3.224, 10.46], [-6.302, 8.327, 10.485], [-4.741, 5.678, 11.201], [-1.602, 5.701, 11.24], [-1.592, 7.662, 11.366], [1.549, 5.724, 11.297], [-4.719, 7.642, 11.367], [-7.859, 5.712, 11.324], [-7.877, 7.68, 11.395], [-1.597, 2.59, 11.393], [-4.507, 5.293, 13.117], [-1.939, 5.395, 13.175], [-7.728, 5.324, 13.258], [1.419, 5.502, 13.269], [-4.183, 7.877, 13.756], [1.078, 3.08, 13.796], [-4.484, 2.726, 13.891], [-1.696, 2.942, 13.885], [-6.232, 8.541, 15.123], [0.033, 0.908, 15.159], [-5.937, 4.922, 15.16], [-0.831, 5.344, 15.48], [-4.553, 7.089, 16.432], [-3.485, 4.649, 16.363], [-0.805, 2.979, 16.556], [-7.355, 6.567, 16.676], [2.456, 5.071, 17.41], [-0.292, 7.21, 17.096], [-3.402, 9.045, 17.507], [-6.317, 7.967, 18.617], [0.07, 4.703, 18.295], [-2.637, 6.31, 18.275], [-8.043, 5.43, 19.033], [-1.501, 1.97, 18.982], [-4.437, 3.745, 18.969], [0.914, 2.785, 19.946], [-2.009, 4.421, 19.918], [-4.871, 6.202, 19.743], [-5.671, 8.851, 21.005], [0.474, 5.349, 20.929], [-2.115, 7.185, 20.756], [-0.242, 1.186, 21.63], [-2.866, 2.697, 21.651], [-6.279, 4.571, 21.181], [1.603, 3.548, 22.456], [-1.751, 5.301, 22.535], [-4.258, 7.017, 22.17]]}}, {"contact_face": "(001)", "contact_strains_percent": [1.6, -5.7], "area_angstrom2": 64.1, "formula": "Al35Au24Ga65N72", "electron_barrier_eV": 1.93, "hole_barrier_eV": 2.25, "interface_energy_J_per_m2": 1.35, "rough_electron_barrier_at_the_opposite_face_eV": 1.46, "k_mesh": [4, 4, 1], "largest_force_eV_per_angstrom": 0.066, "relaxation_settled": true, "thickest_mixed_layer_angstrom": 0.0, "contact_atoms": 53, "contact_atoms_over_3.6_angstrom_from_the_semiconductors": 36, "structure_from_the_learned_potential": {"lattice_angstrom": [[6.291, 0.0, 0.0], [0.0, 10.195, 0.0], [0.712, 3.317, 39.499]], "species": ["Ga", "Ga", "Ga", "Au", "Au", "Au", "Au", "Ga", "Au", "Au", "Ga", "Ga", "Ga", "Ga", "Ga", "N", "Al", "N", "N", "Al", "N", "Al", "N", "Ga", "Ga", "Ga", "N", "N", "Ga", "N", "N", "N", "N", "Al", "Al", "N", "Al", "Al", "N", "N", "N", "N", "Ga", "Ga", "Ga", "Ga", "Al", "N", "Al", "N", "Al", "N", "Al", "N", "Ga", "N", "Ga", "N", "Ga", "N", "Ga", "N", "Al", "N", "Al", "N", "Al", "N", "Al", "N", "Ga", "N", "Ga", "N", "Ga", "N", "Ga", "N", "Al", "N", "Al", "N", "Al", "N", "Al", "N", "Ga", "N", "Ga", "N", "Ga", "N", "Ga", "N", "Al", "N", "Al", "N", "Al", "N", "Al", "N", "Ga", "N", "Ga", "N", "Ga", "N", "Ga", "N", "Al", "N", "Al", "N", "Al", "N", "Al", "N", "Ga", "N", "Ga", "N", "Ga", "N", "Ga", "N", "Al", "Al", "Al", "Al", "N", "N", "N", "N", "N", "N", "N", "N", "Ga", "Ga", "Ga", "Ga", "Al", "Al", "Al", "Al", "N", "N", "N", "N", "N", "N", "N", "N", "Ga", "Ga", "Ga", "Ga", "Ga", "Ga", "Ga", "Ga", "Ga", "Au", "Au", "Au", "Au", "Au", "Au", "Ga", "Ga", "Ga", "Ga", "Ga", "Ga", "Au", "Au", "Au", "Au", "Au", "Au", "Ga", "Ga", "Ga", "Ga", "Ga", "Ga", "Au", "Au", "Au", "Au", "Au", "Au", "Ga", "Ga", "Ga"], "cartesian_positions_angstrom": [[0.866, 0.346, -16.363], [0.9, 6.42, -16.036], [1.046, 3.157, -15.947], [4.754, 8.567, -15.144], [4.557, 2.891, -14.955], [1.615, 8.617, -14.833], [2.104, 4.94, -14.154], [4.38, 0.47, -13.804], [0.666, 0.862, -13.726], [5.016, 5.506, -13.556], [3.176, 7.401, -13.28], [0.115, 3.27, -13.216], [2.793, 2.478, -13.164], [-0.033, 7.688, -13.194], [3.194, 10.192, -11.462], [3.158, 8.219, -11.478], [3.115, 5.046, -11.374], [3.131, 3.166, -11.358], [-0.007, 8.31, -11.371], [0.053, 10.202, -11.339], [0.004, 3.272, -11.271], [6.217, 5.125, -11.21], [1.555, 5.693, -10.471], [4.715, 2.528, -10.452], [1.591, 7.652, -10.478], [4.697, 7.653, -10.45], [4.79, 0.584, -10.432], [1.601, 0.574, -10.428], [1.569, 2.529, -10.408], [4.639, 5.69, -10.393], [1.581, 8.297, -8.664], [4.712, 8.31, -8.649], [4.711, 3.2, -8.637], [1.569, 5.105, -8.606], [4.733, 10.202, -8.609], [1.574, 3.215, -8.622], [1.594, 10.188, -8.604], [4.691, 5.089, -8.578], [6.28, 5.68, -7.728], [0.016, 0.578, -7.72], [3.128, 5.68, -7.707], [3.158, 0.577, -7.719], [0.0, 7.645, -7.729], [6.288, 2.544, -7.711], [3.145, 7.644, -7.715], [3.145, 2.54, -7.706], [3.148, 0.009, -5.891], [3.144, 8.31, -5.913], [3.142, 5.105, -5.884], [3.146, 3.212, -5.906], [0.003, 0.007, -5.893], [0.001, 8.306, -5.92], [0.0, 5.107, -5.892], [-0.001, 3.214, -5.91], [1.573, 7.647, -4.994], [1.573, 5.681, -4.994], [1.573, 2.55, -4.994], [1.573, 0.584, -4.994], [4.718, 7.647, -4.994], [4.718, 5.681, -4.994], [4.718, 2.55, -4.994], [4.718, 0.584, -4.994], [4.718, 0.012, -3.178], [4.718, 8.314, -3.178], [4.718, 5.109, -3.178], [4.718, 3.217, -3.178], [1.573, 0.012, -3.178], [1.573, 8.314, -3.178], [1.573, 5.109, -3.178], [1.573, 3.217, -3.178], [3.145, 7.647, -2.27], [3.145, 5.681, -2.27], [3.145, 2.55, -2.27], [3.145, 0.584, -2.27], [0.0, 7.647, -2.27], [0.0, 5.681, -2.27], [0.0, 2.55, -2.27], [0.0, 0.584, -2.27], [0.0, 0.012, -0.454], [0.0, 8.314, -0.454], [0.0, 5.109, -0.454], [0.0, 3.217, -0.454], [3.145, 0.012, -0.454], [3.145, 8.314, -0.454], [3.145, 5.109, -0.454], [3.145, 3.217, -0.454], [4.718, 7.647, 0.454], [4.718, 5.681, 0.454], [4.718, 2.55, 0.454], [4.718, 0.584, 0.454], [1.573, 7.647, 0.454], [1.573, 5.681, 0.454], [1.573, 2.55, 0.454], [1.573, 0.584, 0.454], [1.573, 0.012, 2.27], [1.573, 8.314, 2.27], [1.573, 5.109, 2.27], [1.573, 3.217, 2.27], [4.718, 0.012, 2.27], [4.718, 8.314, 2.27], [4.718, 5.109, 2.27], [4.718, 3.217, 2.27], [0.0, 7.647, 3.178], [0.0, 5.681, 3.178], [0.0, 2.55, 3.178], [0.0, 0.584, 3.178], [3.145, 7.647, 3.178], [3.145, 5.681, 3.178], [3.145, 2.55, 3.178], [3.145, 0.584, 3.178], [3.145, 0.012, 4.994], [3.145, 8.314, 4.994], [3.145, 5.109, 4.994], [3.145, 3.217, 4.994], [0.0, 0.012, 4.994], [0.0, 8.314, 4.994], [0.0, 5.109, 4.994], [0.0, 3.217, 4.994], [1.573, 7.651, 5.896], [1.572, 5.687, 5.902], [1.572, 2.553, 5.902], [1.571, 0.589, 5.901], [4.718, 7.651, 5.896], [4.718, 5.687, 5.903], [4.718, 2.553, 5.901], [4.718, 0.589, 5.9], [1.568, 10.213, 7.703], [4.72, 10.213, 7.703], [1.573, 5.109, 7.703], [4.722, 5.11, 7.704], [1.574, 8.316, 7.725], [4.718, 8.316, 7.726], [1.571, 3.216, 7.736], [4.718, 3.217, 7.734], [3.144, 0.59, 8.601], [6.288, 0.588, 8.617], [3.147, 5.687, 8.609], [0.003, 5.686, 8.619], [0.001, 7.65, 8.616], [3.147, 7.65, 8.618], [3.146, 2.551, 8.635], [6.289, 2.55, 8.639], [3.139, 10.213, 10.39], [-0.002, 10.209, 10.423], [3.147, 5.103, 10.393], [0.01, 5.107, 10.414], [0.002, 8.32, 10.451], [3.144, 3.222, 10.479], [3.148, 8.321, 10.466], [6.287, 3.227, 10.482], [4.712, 0.609, 11.258], [1.568, 0.605, 11.254], [4.718, 5.707, 11.271], [1.586, 5.717, 11.274], [1.571, 7.678, 11.367], [4.72, 2.568, 11.417], [4.72, 7.677, 11.377], [1.568, 2.562, 11.405], [4.368, 0.262, 13.158], [4.633, 5.075, 13.084], [1.804, 0.339, 13.198], [1.729, 5.324, 13.175], [5.21, 8.033, 13.829], [1.505, 8.094, 13.855], [4.622, 2.744, 14.023], [1.521, 2.873, 13.932], [3.428, 6.396, 14.962], [-0.052, 5.762, 14.938], [6.236, 0.005, 15.093], [6.457, 3.287, 16.094], [4.181, 1.334, 16.166], [4.171, 8.582, 16.275], [1.646, 6.746, 16.825], [2.008, 10.13, 16.735], [2.952, 3.821, 16.019], [5.956, 5.278, 17.713], [6.214, 8.463, 17.904], [6.295, 1.321, 17.811], [2.971, 5.052, 18.321], [2.821, 8.378, 18.588], [2.776, 1.992, 18.327], [4.821, 6.786, 19.446], [4.763, 10.146, 19.386], [5.013, 3.229, 19.025], [0.887, 4.977, 20.043], [0.787, 8.527, 20.405], [1.143, 1.483, 20.311], [2.784, 6.757, 21.063], [2.958, 9.771, 21.176], [2.98, 3.511, 20.793], [6.064, 6.604, 21.8], [5.84, 10.232, 21.986], [5.87, 3.191, 21.59], [4.113, 4.991, 22.609], [4.372, 8.341, 23.081], [3.712, 1.681, 22.464]]}, "structure_relaxed_in_r2scan": {"lattice_angstrom": [[6.291, 0.0, 0.0], [0.0, 10.195, 0.0], [0.86, 3.237, 39.468]], "species": ["Ga", "Ga", "Ga", "Au", "Au", "Au", "Au", "Ga", "Au", "Au", "Ga", "Ga", "Ga", "Ga", "Ga", "N", "Al", "N", "N", "Al", "N", "Al", "N", "Ga", "Ga", "Ga", "N", "N", "Ga", "N", "N", "N", "N", "Al", "Al", "N", "Al", "Al", "N", "N", "N", "N", "Ga", "Ga", "Ga", "Ga", "Al", "N", "Al", "N", "Al", "N", "Al", "N", "Ga", "N", "Ga", "N", "Ga", "N", "Ga", "N", "Al", "N", "Al", "N", "Al", "N", "Al", "N", "Ga", "N", "Ga", "N", "Ga", "N", "Ga", "N", "Al", "N", "Al", "N", "Al", "N", "Al", "N", "Ga", "N", "Ga", "N", "Ga", "N", "Ga", "N", "Al", "N", "Al", "N", "Al", "N", "Al", "N", "Ga", "N", "Ga", "N", "Ga", "N", "Ga", "N", "Al", "N", "Al", "N", "Al", "N", "Al", "N", "Ga", "N", "Ga", "N", "Ga", "N", "Ga", "N", "Al", "Al", "Al", "Al", "N", "N", "N", "N", "N", "N", "N", "N", "Ga", "Ga", "Ga", "Ga", "Al", "Al", "Al", "Al", "N", "N", "N", "N", "N", "N", "N", "N", "Ga", "Ga", "Ga", "Ga", "Ga", "Ga", "Ga", "Ga", "Ga", "Au", "Au", "Au", "Au", "Au", "Au", "Ga", "Ga", "Ga", "Ga", "Ga", "Ga", "Au", "Au", "Au", "Au", "Au", "Au", "Ga", "Ga", "Ga", "Ga", "Ga", "Ga", "Au", "Au", "Au", "Au", "Au", "Au", "Ga", "Ga", "Ga"], "cartesian_positions_angstrom": [[0.895, 0.482, -16.322], [0.693, 6.748, -15.946], [0.823, 3.32, -16.1], [4.773, 8.525, -15.144], [4.664, 2.674, -15.044], [1.927, 8.797, -14.831], [1.929, 5.017, -14.279], [3.817, 0.396, -13.841], [0.135, 0.554, -13.752], [5.371, 5.712, -13.623], [3.174, 7.248, -13.235], [0.178, 3.068, -13.265], [2.813, 2.769, -13.282], [0.13, 8.033, -13.205], [3.186, 10.175, -11.454], [3.175, 8.187, -11.44], [3.132, 5.095, -11.324], [3.156, 3.225, -11.386], [0.023, 8.327, -11.3], [0.02, 10.218, -11.296], [0.008, 3.255, -11.318], [6.241, 5.114, -11.273], [1.553, 5.686, -10.446], [4.719, 2.54, -10.482], [1.607, 7.644, -10.453], [4.724, 7.641, -10.446], [4.763, 0.599, -10.397], [1.593, 0.598, -10.431], [1.587, 2.548, -10.456], [4.682, 5.686, -10.389], [1.591, 8.305, -8.638], [4.721, 8.308, -8.63], [4.718, 3.202, -8.641], [1.568, 5.098, -8.613], [4.728, 10.202, -8.605], [1.582, 3.208, -8.634], [1.594, 10.2, -8.619], [4.708, 5.09, -8.589], [6.289, 5.681, -7.715], [0.018, 0.58, -7.713], [3.136, 5.679, -7.708], [3.155, 0.582, -7.707], [0.008, 7.646, -7.726], [6.294, 2.542, -7.727], [3.154, 7.642, -7.714], [3.152, 2.541, -7.72], [3.146, 0.008, -5.894], [3.146, 8.309, -5.903], [3.143, 5.104, -5.892], [3.146, 3.21, -5.906], [0.003, 0.009, -5.898], [0.001, 8.308, -5.91], [0.001, 5.105, -5.896], [0.0, 3.211, -5.91], [1.573, 7.647, -4.994], [1.573, 5.681, -4.994], [1.573, 2.55, -4.994], [1.573, 0.584, -4.994], [4.718, 7.647, -4.994], [4.718, 5.681, -4.994], [4.718, 2.55, -4.994], [4.718, 0.584, -4.994], [4.718, 0.012, -3.178], [4.718, 8.314, -3.178], [4.718, 5.109, -3.178], [4.718, 3.217, -3.178], [1.573, 0.012, -3.178], [1.573, 8.314, -3.178], [1.573, 5.109, -3.178], [1.573, 3.217, -3.178], [3.145, 7.647, -2.27], [3.145, 5.681, -2.27], [3.145, 2.55, -2.27], [3.145, 0.584, -2.27], [0.0, 7.647, -2.27], [0.0, 5.681, -2.27], [0.0, 2.55, -2.27], [0.0, 0.584, -2.27], [0.0, 0.012, -0.454], [0.0, 8.314, -0.454], [0.0, 5.109, -0.454], [0.0, 3.217, -0.454], [3.145, 0.012, -0.454], [3.145, 8.314, -0.454], [3.145, 5.109, -0.454], [3.145, 3.217, -0.454], [4.718, 7.647, 0.454], [4.718, 5.681, 0.454], [4.718, 2.55, 0.454], [4.718, 0.584, 0.454], [1.573, 7.647, 0.454], [1.573, 5.681, 0.454], [1.573, 2.55, 0.454], [1.573, 0.584, 0.454], [1.573, 0.012, 2.27], [1.573, 8.314, 2.27], [1.573, 5.109, 2.27], [1.573, 3.217, 2.27], [4.718, 0.012, 2.27], [4.718, 8.314, 2.27], [4.718, 5.109, 2.27], [4.718, 3.217, 2.27], [0.0, 7.647, 3.178], [0.0, 5.681, 3.178], [0.0, 2.55, 3.178], [0.0, 0.584, 3.178], [3.145, 7.647, 3.178], [3.145, 5.681, 3.178], [3.145, 2.55, 3.178], [3.145, 0.584, 3.178], [3.145, 0.012, 4.994], [3.145, 8.314, 4.994], [3.145, 5.109, 4.994], [3.145, 3.217, 4.994], [0.0, 0.012, 4.994], [0.0, 8.314, 4.994], [0.0, 5.109, 4.994], [0.0, 3.217, 4.994], [1.573, 7.647, 5.904], [1.571, 5.684, 5.895], [1.572, 2.549, 5.908], [1.572, 0.587, 5.894], [4.718, 7.646, 5.905], [4.719, 5.684, 5.896], [4.718, 2.549, 5.908], [4.719, 0.587, 5.894], [1.568, 10.203, 7.706], [4.721, 10.202, 7.707], [1.569, 5.101, 7.705], [4.722, 5.102, 7.708], [1.574, 8.306, 7.724], [4.718, 8.305, 7.725], [1.572, 3.207, 7.73], [4.719, 3.208, 7.73], [3.144, 0.58, 8.592], [6.29, 0.58, 8.608], [3.144, 5.68, 8.593], [0.002, 5.675, 8.614], [0.002, 7.635, 8.631], [3.145, 7.638, 8.636], [3.146, 2.538, 8.644], [6.29, 2.538, 8.648], [3.141, 10.198, 10.394], [-0.001, 10.194, 10.427], [3.135, 5.093, 10.387], [0.007, 5.095, 10.43], [0.001, 8.305, 10.448], [3.144, 3.207, 10.47], [3.147, 8.307, 10.468], [6.294, 3.211, 10.476], [4.715, 0.603, 11.249], [1.569, 0.576, 11.255], [4.707, 5.692, 11.253], [1.583, 5.704, 11.269], [1.566, 7.67, 11.4], [4.725, 2.564, 11.422], [4.724, 7.657, 11.386], [1.57, 2.533, 11.413], [4.378, 0.256, 13.154], [4.476, 5.058, 13.073], [1.872, 0.168, 13.186], [1.786, 5.261, 13.18], [5.142, 7.985, 13.831], [1.45, 7.91, 13.913], [4.706, 2.743, 14.013], [1.52, 2.8, 13.912], [3.489, 6.397, 15.153], [-0.09, 5.541, 14.866], [6.288, 0.014, 14.999], [6.64, 3.299, 16.201], [4.326, 1.378, 16.193], [4.156, 8.739, 16.226], [1.444, 6.88, 16.628], [1.994, 10.301, 16.68], [2.996, 3.721, 16.018], [5.919, 5.318, 17.67], [6.264, 8.691, 17.762], [6.26, 1.495, 17.943], [2.95, 5.248, 18.125], [2.793, 8.456, 18.489], [2.877, 1.996, 18.332], [4.842, 6.984, 19.297], [4.737, 10.152, 19.423], [4.99, 3.411, 19.147], [0.917, 5.163, 19.961], [0.742, 8.575, 20.289], [1.084, 1.671, 20.324], [2.805, 6.945, 20.942], [2.821, 9.961, 21.152], [2.913, 3.588, 20.694], [5.922, 6.708, 21.691], [5.841, 10.252, 21.91], [5.952, 3.467, 21.648], [3.936, 5.175, 22.54], [4.275, 8.373, 23.025], [3.917, 1.828, 22.314]]}}], "notes_on_the_results": {"notes": ["the search could add or remove atoms at the chemical potentials given, as if from a reservoir, and the interface energy includes what that gained; had the two crystals been their only source, with pure elements left over or the alloy's proportions shifted, the same cells would give 1.35 J/m², or less if those elements reacted in turn"]}, "run_times": ["structure search with the learned potential PET-MAD, 4 runs (195 to 206 atoms): 960 to 1,060 s each on 16 vCPUs (AMD EPYC).", "r²SCAN relaxation in our DFT code, 4 runs (195 to 206 atoms): 248 to 470 s each on 16 vCPUs (AMD EPYC).", "r²SCAN single point in our DFT code (200 atoms): 4,767 s on 16 vCPUs (AMD EPYC).", "r²SCAN single point in our DFT code, 3 runs (195 to 206 atoms): 259 to 313 s each on 16 vCPUs (AMD EPYC)."]}